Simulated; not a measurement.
{"formula": "CuNi2F6", "space_group": "C2/m", "property": "band gap and magnetic moments under pressure", "method": {"name": "r²SCAN+U (U = 2.4 eV on Ni), from cells of slightly less and more volume with the shape and atoms relaxed, at 0 K", "program": "dft", "known_error": "In our tests of r²SCAN on nine mostly stiff crystals without moments, the gap's dE/d ln V was on average 1.0 eV from the measured one and its dE/dP 7 meV per GPa, though a soft crystal's error per GPa can be many times that, and those tests say nothing of a magnet's slopes."}, "notes": ["The remaining notes are on the crystal's structure and ground state.", "r²SCAN+U can choose the wrong magnetic order, or give one to a crystal that really has none."], "caution": "Some of these results are doubtful; see the notes after them.", "structure": {"cell": {"a": 15.751, "b": 8.857, "c": 4.386, "beta": 93.48}, "sites": [["Cu", "2a", 0, 0, 0], ["Cu", "4i", 0.332, 0, 0.5009], ["Ni", "4g", 0, 0.3418, 0], ["Ni", "8j", 0.1675, 0.1715, 0.9938], ["F", "4i", 0.109, 0, 0.2131], ["F", "4i", 0.2116, 0, 0.7583], ["F", "4i", 0.4488, 0, 0.2416], ["F", "8j", 0.0543, 0.1783, 0.7718], ["F", "8j", 0.1173, 0.3389, 0.2455], ["F", "8j", 0.2214, 0.3382, 0.7551]], "relaxed_in": "r²SCAN+U (U = 2.4 eV on Ni)", "starting_structure": "a calculated one from the Alexandria database"}, "values": {"gap_slope_with_pressure_meV_per_GPa": null, "gap_slope_with_log_volume_eV": null, "least_direct_gap_slope_with_log_volume_eV": -0.86, "log_moment_slope_with_log_volume": 0.02, "hydrostatic_bulk_modulus_GPa": 70.0}, "ground_state": {"method": "r²SCAN+U", "program": "dft", "energy_above_hull_meV_per_atom": 75, "band_gap_eV": 0.9, "magnetic_order": "ferrimagnetic", "kind_of_order_is_decided_in_this_method": false}, "notes_on_the_results": {"notes": ["With 2% less and more volume (steps of 0.02 in ln V), and the shape and atoms relaxed, in the same magnetic order, the pressure changes by +1.48 and −1.32 GPa, which is a bulk modulus of 70.0 GPa. Each 1% of volume changes a by 0.14%, b by 0.12% and c by 0.76%, and the angles too.", "The r²SCAN+U gap changes by +4 meV when squeezed and by −16 meV when stretched. Those make no single slope. The squeezed side alone gives a dE/d ln V of −0.19 eV and the stretched side −0.79, and neither counts as a result.", "The least direct gap changes by +15 meV when squeezed and by −19 meV when stretched, so its dE/d ln V is −0.86 eV and its dE/dP is 12.3 meV per GPa.", "The integral of the spin density's size, which is 0.54 μB per atom, changes by −0.05% when squeezed and by +0.04% when stretched, so d ln m/d ln V is 0.02. The net moment doesn't change.", "Its elastic constants didn't settle whether the structure is mechanically stable, and these results are for it with its symmetry kept.", "A slope of under 1 eV in the volume is within the method's error, so even its sign is unsure.", "The remaining notes are on the crystal's structure and ground state.", "The crystal's relaxation began in space group P-3m1 with 27 atoms in the primitive cell, and didn't keep that symmetry.", "Another structure of this formula, one from Alexandria in space group P4_2/mnm, lies 54 meV per atom below the crystal.", "The magnetic order is undecided, since the lowest states are too close to rank with confidence.", "The gap depends on the order: in r²SCAN+U and on the same k-points, another state, with opposed spins and no net moment, has a gap that is 0.09 eV wider.", "The crystal has moments on Cu, which has no U, and in our tests on such compounds the gap in r²SCAN+U was typically a third of HSE06's."]}, "run_times": {"this_property": ["r²SCAN+U relaxation in a fixed cell, 7 runs (27 atoms, 144 k-points, spin-polarised): from 3.1 min (5 steps) to 4.8 min (4 steps) on 16 vCPUs (Intel Xeon), summing to 28 min.", "r²SCAN+U single point with band energies, 3 runs (27 atoms, 144 k-points, spin-polarised): from 69 s (bands at 37 k-points) to 2.1 min (bands at 39 k-points) on 16 vCPUs (Intel Xeon), summing to 4.4 min.", "Together these used 8.8 vCPU-hours."]}}